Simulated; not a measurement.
{"formula": "C4H6Cl2N2OV", "space_group": "P-1", "property": "Bader charges", "method": {"name": "r²SCAN+rVV10, with Bader's analysis of the density", "program": "our DFT code", "known_error": "In our tests on over 100 crystals, our DFT code's and VASP's mean charges of an element differed by 0.01 e in the median, and by about 0.3 e at most, in perchlorates, where our DFT code's match a calculation with all the electrons."}, "notes": ["Sites are numbered by element in the order of the structure's list, and are given only where an element's atoms differ by 0.05 e or more.", "A Bader charge is not an oxidation state: in a salt it's usually smaller, and in an alloy it also counts how the atoms share the space.", "Our own script averages the atoms' charges, and gives any maximum of the density on a bond between two like atoms of a non-metal or metalloid to those atoms.", "The remaining notes are on the crystal's structure and ground state.", "Without a U, the gap in r²SCAN+rVV10 of a compound with moments on an open d shell can be several times too narrow.", "r²SCAN+rVV10 can choose the wrong magnetic order, or give one to a crystal that really has none."], "caution": "The crystal's structure or ground state is in some doubt; see the notes after the results.", "values": {"mean_charges_e": {"V": 2.01, "C": 0.54, "O": -0.77, "N": -1.4, "H": 0.13, "Cl": -0.66}, "charges_of_unlike_sites_e": {"C1": 1.01, "C2": 0.05, "C3": 1.02, "C4": 0.06}, "mean_basin_volumes_Å3": {"V": 8.1, "C": 9.8, "O": 16.9, "N": 18.4, "H": 5.6, "Cl": 31.1}}, "structure": {"cell": {"a": 6.653, "b": 7.699, "c": 8.585, "alpha": 87.04, "beta": 70.37, "gamma": 77.51}, "sites": [["V", "2i", 0.1058, 0.0668, 0.1738], ["C", "2i", 0.2333, 0.1492, 0.5859], ["C", "2i", 0.3832, 0.2459, 0.4764], ["C", "2i", 0.3751, 0.3119, 0.9076], ["C", "2i", 0.5077, 0.4172, 0.7917], ["O", "2i", 0.2939, 0.9917, 0.2483], ["N", "2i", 0.1158, 0.0703, 0.6749], ["N", "2i", 0.2667, 0.2285, -0.0006], ["H", "2i", 0.3115, 0.3881, 0.4963], ["H", "2i", 0.4129, 0.2067, 0.3488], ["H", "2i", 0.4028, 0.5125, 0.7381], ["H", "2i", 0.4165, 0.5103, 0.1457], ["H", "2i", 0.3629, 0.6699, 0.3036], ["H", "2i", 0.5383, 0.2157, 0.5001], ["Cl", "2i", 0.0727, 0.679, 0.6564], ["Cl", "2i", 0.2069, 0.8367, 0.967]], "relaxed_in": "r²SCAN+rVV10", "starting_structure": "a measured one from the Crystallography Open Database"}, "ground_state": {"method": "r²SCAN+rVV10", "program": "our DFT code", "energy_above_hull_meV_per_atom": 262, "magnetic_order": "ferromagnetic", "kind_of_order_is_decided_in_this_method": false}, "notes_on_the_results": {"notes": ["The basins leave out 3% of the cell, where the density is under 0.001 electrons per bohr³.", "The remaining notes are on the crystal's structure and ground state.", "Its volume ends 8% smaller than in the measured structure from which it began. The calculation leaves out thermal and zero-point expansion.", "The magnetic order is undecided, since the lowest states are too close to rank with confidence."]}, "run_times": {"this_property": ["Our DFT code, r²SCAN+rVV10 single point with Bader charges (32 atoms, 96 k-points, spin-polarised): 61 s on 16 vCPUs (AMD EPYC)."]}}